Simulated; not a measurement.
{"property": "core-level binding energies and their shifts (XPS)", "surface": "bare Cu(111)", "species": "What this step leaves on the surface.", "step": "Further dissociation, on bare Cu(111): first Ti(NMe₂)₄ dissociates at its bond to NMe₂; and in this step the fragment gives NMe₂ to the face", "equation": "Ti(NMe₂)₃* → Ti(NMe₂)₂* + NMe₂*", "notation": "A star marks what is bound to the surface. NMe₂ is dimethylamido.", "molecules": ["Ti(NMe₂)₄, tetrakis(dimethylamido)titanium (TDMAT)"], "structure_from": "r²SCAN+rVV10 in our DFT code relaxed it, after a search with a learned potential. In that functional the step's energy is +1.41 eV, where a negative one is downhill. That doesn't show that the step occurs, and the product may have lower forms.", "series": ["Core levels after a step on several surfaces: first Ti(NMe₂)₄ dissociates at its bond to NMe₂; and in this step the fragment gives NMe₂ to the face, changing the surface", "Core levels after a step on bare Cu(111): first TiL₄ dissociates at its bond to L; and in this step the fragment gives L to the face, changing the ligand L", "Core levels after a step on bare Cu(111): Ti(NMe₂)₄ loses one NMe₂ after another, the first as it arrives from the gas, changing the number of ligands already lost"], "slab": "The slab was cut from the bulk crystal, with 4 atomic layers. The lowest 2 are held at the bulk's places. Here its cell has 64 Cu, Ti, 8 C, 4 N and 24 H in all, on 0.88 nm², which makes 1.14 of the added species per nm².", "definition": "A binding energy is the energy that takes one electron out of that atom's core shell, with the other electrons relaxed and the nuclei held, as in the main line of an X-ray photoelectron spectrum (XPS). It counts from the Fermi level. For a shift from a gas, the clean face's work function is added. A shift is this line less the other, so that a positive one is a higher binding energy. Its initial-state part is the change in the depth of the shell's Kohn–Sham level without a hole, and its final-state part is the rest, which is negative where the hole is better screened. Satellites, multiplets and vibrations are left out.", "method": "Plane-wave PAW DFT in VASP 6.6.1, in r²SCAN, RPBE and PBEsol, all on that one structure, with a cutoff of 450 eV, real-space projectors, Gaussian smearing of 0.15 eV, a shifted 4×4 mesh, and the Coulomb kernel cut off across the vacuum. The PAW files are Cu, Ti_sv, C, N_GW and H. Each energy is the difference of two self-consistent total energies, with and without the hole (ΔSCF). The hole is spherical and has no spin, and the rest of the core is frozen. The runs have no spin. The electron goes to the Fermi level. Our own classical correction, for a charge and its mirror image with the calculated dipole, takes out the repulsion of the hole's periodic images. Charges are Bader's, from critic2, and count the hole's own. They're only a rough guide to a shift, since a hole makes its atom's basin swell, and the border between two atoms of one element moves easily. So a species' gain of Bader electrons overstates what the hole draws from the slab, most of all where its atom is bonded to the surface. A bond here is a distance within about 0.4 Å of the sum of two covalent radii.", "scale": "The calculation gives only differences, so each functional is made to match one measured line of each element, which no shift depends on: Ti 2p3/2 at 453.8 eV from the Fermi level in titanium (as given by the X-Ray Data Booklet); N 1s at 405.52 eV in NH3 gas (as given by Jana and Herbert, 2023); C 1s at 290.84 eV in CH4 gas (as given by Wang and Chong, 2025); Cu 2p3/2 at 932.7 eV from the Fermi level in copper (as given by the X-Ray Data Booklet).", "known_errors": "Our lab check was on faces of metals, clean and with atoms or small molecules. r²SCAN missed 19 measured shifts of the substrate's own top atoms by 0.07 eV on average, or 20% of their mean size (RPBE by 0.06 eV and PBEsol by 0.06 eV), and by 0.1 at most, and had the right sign in 15 of the 15 of 0.2 eV or more. It missed 34 binding energies by 0.20 eV on average, or 0.05% (RPBE by 0.26 eV and PBEsol by 0.27 eV), and by 0.7 at most. In a change of those from one species or surface to another it missed by 0.29 eV, or 23% of the changes' mean size. That met our own marks. It had no case like this one, with such a species on this sort of substrate, so these values' errors may be larger. A transition metal's own line in a compound is less sure: r²SCAN missed 6 measured shifts of Ti, Cr, Fe and Co between gases by 0.45 eV on average, or 18% (HSE06 by 0.30 eV). The scale of Ti is set in a metallic crystal, and carries over to other materials less well. On such scales r²SCAN's binding energies of gases were off from measurements by -0.1 to +0.1 eV for Sn, -1.2 to -0.3 eV for Ti, -1.1 to -0.3 eV for Cr, +0.3 to +0.4 eV for Fe and +0.2 to +0.9 eV for Co (at most 0.3%), and no other element was tested. A distance between such a line and another element's has that error too, and shifts between like compounds should be surer. On the molecules by which we chose the PAW files, r²SCAN's shifts differed on average from those of all-electron PySCF, whose whole core relaxes, by 0.09 eV for Ti (3%; 3 molecules; 0.10 eV in the final-state part alone), 0.04 eV for N (1%; 8 molecules; 0.02 eV in the final-state part alone), 0.05 eV for C (1%; 10 molecules; 0.03 eV in the final-state part alone) and 0.09 eV for Cu (16%; 3 molecules; 0.10 eV in the final-state part alone). In tests on Al, Cu or Ru, a line moved by 0.02 eV on average and 0.07 at most with the holes twice as far apart, at the same coverage (6 holes, in PBEsol); by 0.01 eV on average and 0.02 at most with a finer k-mesh (6 holes, in PBEsol); by 0.04 eV on average and 0.14 at most with a cutoff of 600 eV and exact projectors (6 holes, in r²SCAN). At the top of a tall species the holes' distance moved one by 0.11 eV. No thicker slab of a metal was tested. No shift of a surface species from a free molecule was checked against measurements, and such a one also has the error of the face's vacuum level. The lines are for this coverage, and include the field of the species in the other cells. In three PBEsol tests outside metals, a quarter of the coverage moved a line by 0.14 to 0.37 eV, or 14 to 27% of the species' change to the vacuum level. A line also depends on its structure: bonds 0.02 Å shorter moved one molecule's Hf 4f by 0.22 eV.", "substrate": {"about": "Its own lines are of a hole in a supercell of 64 atoms of the bulk crystal, at the slab's calculated lattice. The scales' crystals have lattices of their own, so even a pure metal's line can differ a little from the one that sets its scale.", "binding_energy_eV": {"Cu 2p3/2": {"r²SCAN": 932.8, "RPBE": 932.81, "PBEsol": 932.81}}, "clean_face's_work_function_eV": {"r²SCAN": 4.85, "RPBE": 4.61, "PBEsol": 4.92}, "work_function_with_the_species_in_r²SCAN_eV": 3.16}, "lines": [{"line": "Ti 2p3/2", "atom": "Ti1", "which_is": "Ti in C4H12N2Ti, bonded to 2 N, and to 4 Cu of the surface", "atoms_like_it_with_itself": 1, "bond_lengths_ang": {"N": [1.87, 1.92], "surface Cu": [2.46, 2.61, 2.97, 3.09]}, "height_over_the_clean_face's_outermost_heavy_atom_ang": 2.1, "doubt": "So cases with and without spin compare poorly.", "binding_energy_eV": {"RPBE": 454.74, "PBEsol": 454.72}, "shifts": [{"from": "free Ti(NMe2)4's Ti bonded to 4 N", "eV": {"RPBE": -1.05, "PBEsol": -0.66}, "initial-state_part_in_r²SCAN_eV": 2.24, "final-state_part_in_r²SCAN_eV": -3.19}], "in_r²SCAN": {"bader_charge_without_and_with_the_hole_e": [1.7, 1.29], "species'_gain_of_bader_electrons_with_the_hole": 1.21, "correction_for_the_hole's_images_already_included_eV": 0.0}}, {"line": "N 1s", "atom": "N2", "which_is": "N in C2H6N, bonded to 2 C, and to 2 Cu of the surface", "atoms_like_it_with_itself": 2, "bond_lengths_ang": {"C": [1.45, 1.45], "surface Cu": [2.02, 2.04]}, "height_over_the_clean_face's_outermost_heavy_atom_ang": 1.8, "binding_energy_eV": {"r²SCAN": 397.74, "RPBE": 397.8, "PBEsol": 397.96}, "shifts": [{"from": "free Ti(NMe2)4's N bonded to 2 C and Ti", "eV": {"r²SCAN": -0.24, "RPBE": -0.35, "PBEsol": -0.11}, "initial-state_part_in_r²SCAN_eV": 2.1, "final-state_part_in_r²SCAN_eV": -2.34}], "in_r²SCAN": {"bader_charge_without_and_with_the_hole_e": [-1.17, -1.16], "species'_gain_of_bader_electrons_with_the_hole": 0.69, "correction_for_the_hole's_images_already_included_eV": -0.01}}, {"line": "C 1s", "atom": "C3", "which_is": "C in C2H6N, bonded to 3 H and N", "atoms_like_it_with_itself": 4, "bond_lengths_ang": {"H": [1.1, 1.1, 1.1], "N": [1.46]}, "height_over_the_clean_face's_outermost_heavy_atom_ang": 2.7, "binding_energy_eV": {"r²SCAN": 285.18, "RPBE": 285.16, "PBEsol": 285.13}, "shifts": [{"from": "free Ti(NMe2)4's C bonded to 3 H and N (the mean of 8 such atoms, at 290.83 eV in r²SCAN, which lie from 290.77 to 290.88)", "eV": {"r²SCAN": -0.8, "RPBE": -0.98, "PBEsol": -0.75}, "initial-state_part_in_r²SCAN_eV": 1.4, "final-state_part_in_r²SCAN_eV": -2.2}], "in_r²SCAN": {"bader_charge_without_and_with_the_hole_e": [0.4, -0.76], "species'_gain_of_bader_electrons_with_the_hole": 0.63, "range_of_the_like_atoms'_initial-state_shifts_from_this_one_eV": [0.0, 0.21], "correction_for_the_hole's_images_already_included_eV": -0.02}}, {"line": "N 1s", "atom": "N4", "which_is": "N in C4H12N2Ti, bonded to 2 C and Ti", "atoms_like_it_with_itself": 2, "bond_lengths_ang": {"C": [1.45, 1.45], "Ti": [1.92]}, "height_over_the_clean_face's_outermost_heavy_atom_ang": 3.5, "doubt": "With a hole in every cell the work function is under 2 eV, so the species probably draws too many electrons. In one such test, putting the holes twice as far apart cut those by 30%, and the line by 0.11 eV.", "binding_energy_eV": {"r²SCAN": 398.07, "RPBE": 398.09, "PBEsol": 398.23}, "shifts": [{"from": "free Ti(NMe2)4's N bonded to 2 C and Ti", "eV": {"r²SCAN": 0.09, "RPBE": -0.07, "PBEsol": 0.15}, "initial-state_part_in_r²SCAN_eV": 2.18, "final-state_part_in_r²SCAN_eV": -2.09}], "in_r²SCAN": {"bader_charge_without_and_with_the_hole_e": [-1.24, -1.19], "species'_gain_of_bader_electrons_with_the_hole": 0.81, "range_of_the_like_atoms'_initial-state_shifts_from_this_one_eV": [0.0, 0.1], "correction_for_the_hole's_images_already_included_eV": -0.05}}, {"line": "C 1s", "atom": "C5", "which_is": "C in C4H12N2Ti, bonded to 3 H and N", "atoms_like_it_with_itself": 3, "bond_lengths_ang": {"H": [1.09, 1.1, 1.1], "N": [1.44]}, "height_over_the_clean_face's_outermost_heavy_atom_ang": 3.3, "binding_energy_eV": {"r²SCAN": 285.78, "RPBE": 285.75, "PBEsol": 285.69}, "shifts": [{"from": "free Ti(NMe2)4's C bonded to 3 H and N (the mean of 8 such atoms, at 290.83 eV in r²SCAN, which lie from 290.77 to 290.88)", "eV": {"r²SCAN": -0.2, "RPBE": -0.39, "PBEsol": -0.18}, "initial-state_part_in_r²SCAN_eV": 1.72, "final-state_part_in_r²SCAN_eV": -1.92}], "in_r²SCAN": {"bader_charge_without_and_with_the_hole_e": [0.35, -0.75], "species'_gain_of_bader_electrons_with_the_hole": 0.71, "range_of_the_like_atoms'_initial-state_shifts_from_this_one_eV": [-0.2, 0.03], "correction_for_the_hole's_images_already_included_eV": -0.04}}, {"line": "C 1s", "atom": "C6", "which_is": "C in C4H12N2Ti, bonded to 3 H and N", "atoms_like_it_with_itself": 1, "bond_lengths_ang": {"H": [1.1, 1.1, 1.11], "N": [1.45]}, "height_over_the_clean_face's_outermost_heavy_atom_ang": 3.4, "binding_energy_eV": {"r²SCAN": 285.99, "RPBE": 285.94, "PBEsol": 285.89}, "shifts": [{"from": "free Ti(NMe2)4's C bonded to 3 H and N (the mean of 8 such atoms, at 290.83 eV in r²SCAN, which lie from 290.77 to 290.88)", "eV": {"r²SCAN": 0.01, "RPBE": -0.2, "PBEsol": 0.01}, "initial-state_part_in_r²SCAN_eV": 2.13, "final-state_part_in_r²SCAN_eV": -2.12}], "in_r²SCAN": {"bader_charge_without_and_with_the_hole_e": [0.29, -0.79], "species'_gain_of_bader_electrons_with_the_hole": 0.77, "correction_for_the_hole's_images_already_included_eV": -0.03}}, {"line": "Cu 2p3/2", "atom": "Cu7", "which_is": "surface Cu bonded to 9 Cu, and to Ti of the species", "atoms_like_it_with_itself": 2, "bond_lengths_ang": {"Cu": "2.48 to 2.56", "species Ti": [3.09]}, "height_over_the_clean_face's_outermost_heavy_atom_ang": 0.0, "binding_energy_eV": {"r²SCAN": 932.54, "RPBE": 932.55, "PBEsol": 932.53}, "shifts": [{"from": "the substrate's own line", "eV": {"r²SCAN": -0.26, "RPBE": -0.26, "PBEsol": -0.28}, "initial-state_part_in_r²SCAN_eV": -0.34, "final-state_part_in_r²SCAN_eV": 0.08}], "in_r²SCAN": {"bader_charge_without_and_with_the_hole_e": [-0.02, 0.47], "range_of_the_like_atoms'_initial-state_shifts_from_this_one_eV": [0.0, 0.11], "correction_for_the_hole's_images_already_included_eV": 0.0}}, {"line": "Cu 2p3/2", "atom": "Cu8", "which_is": "surface Cu bonded to 9 Cu, and to Ti of the species", "atoms_like_it_with_itself": 2, "bond_lengths_ang": {"Cu": "2.46 to 2.54", "species Ti": [2.61]}, "height_over_the_clean_face's_outermost_heavy_atom_ang": 0.0, "binding_energy_eV": {"r²SCAN": 932.81, "RPBE": 932.81, "PBEsol": 932.8}, "shifts": [{"from": "the substrate's own line", "eV": {"r²SCAN": 0.0, "RPBE": 0.0, "PBEsol": -0.01}, "initial-state_part_in_r²SCAN_eV": 0.14, "final-state_part_in_r²SCAN_eV": -0.14}], "in_r²SCAN": {"bader_charge_without_and_with_the_hole_e": [-0.23, 0.24], "range_of_the_like_atoms'_initial-state_shifts_from_this_one_eV": [0.0, 0.36], "correction_for_the_hole's_images_already_included_eV": 0.0}}, {"line": "Cu 2p3/2", "atom": "Cu9", "which_is": "surface Cu bonded to 9 Cu, and to N of the species", "atoms_like_it_with_itself": 4, "bond_lengths_ang": {"Cu": "2.50 to 2.68", "species N": [2.02]}, "height_over_the_clean_face's_outermost_heavy_atom_ang": 0.2, "binding_energy_eV": {"r²SCAN": 932.45, "RPBE": 932.47, "PBEsol": 932.47}, "shifts": [{"from": "the substrate's own line", "eV": {"r²SCAN": -0.36, "RPBE": -0.34, "PBEsol": -0.34}, "initial-state_part_in_r²SCAN_eV": -0.24, "final-state_part_in_r²SCAN_eV": -0.12}], "in_r²SCAN": {"bader_charge_without_and_with_the_hole_e": [0.18, 0.68], "correction_for_the_hole's_images_already_included_eV": 0.0}}], "agreement_of_the_functionals": {"shifts_whose_sign_they_agree_on": 6, "shifts_whose_sign_they_disagree_on": 0, "other_shifts_within_0.1_eV_of_zero_in_one_or_more": 3, "their_mean_span": "0.17 eV, or 52% of the shifts' mean size"}, "clean_face's_top_atoms'_binding_energies_in_r²SCAN_eV": ["Cu bonded to 9 Cu, 0.0 Å deep: 932.48", "Cu bonded to 12 Cu, 2.0 Å deep: 932.77"], "structure": {"about": "In Å, with z along the outward normal. The atoms with lines are numbered, and the rest of the species and the slab's nearest atoms follow.", "cell_ang": [[10.07, 0.0, 0.0], [-5.035, 8.721, 0.0], [0.0, 0.0, 22.0]], "atoms": ["Ti1 0.00 0.00 0.00", "N2 -3.09 2.89 -0.38", "C3 -5.62 -2.45 0.53", "N4 0.86 1.05 1.35", "C5 -2.36 -1.74 1.19", "C6 -0.01 -2.22 1.29", "Cu7 -1.80 -1.35 -2.12", "Cu8 0.70 -1.33 -2.13", "Cu9 -4.36 3.04 -1.94", "N -5.59 -1.30 -0.36", "C -5.80 -0.14 0.49", "H -6.56 -2.49 1.09", "H -5.51 -3.40 -0.02", "H -4.81 -2.41 1.27", "H -5.71 0.81 -0.07", "H -5.06 -0.11 1.31", "H -6.80 -0.15 0.94", "C -2.99 1.68 0.42", "C -2.95 4.00 0.56", "H -3.25 0.79 -0.16", "H -1.97 1.54 0.83", "H -3.68 1.72 1.28", "H -2.99 4.96 0.03", "H -1.98 3.95 1.09", "H -3.74 3.98 1.31", "N -1.04 -1.27 0.90", "H -3.10 -1.03 0.82", "H -2.50 -1.88 2.27", "H -2.55 -2.70 0.69", "H 0.99 -1.87 0.98", "H 0.02 -2.37 2.38", "H -0.16 -3.18 0.78", "C 1.67 2.25 1.16", "C 0.72 0.78 2.77", "H 1.82 2.46 0.10", "H 1.18 3.12 1.61", "H 2.65 2.14 1.63", "H 0.09 -0.09 2.94", "H 1.70 0.60 3.23", "H 0.27 1.64 3.28", "Cu -4.36 -1.35 -1.96", "Cu -1.84 2.99 -1.99", "Cu -6.87 -1.33 -1.95", "Cu -3.09 0.77 -2.23", "Cu -5.64 0.91 -2.22", "Cu 4.46 -3.59 -2.21", "Cu 1.93 -3.47 -2.20", "Cu -0.59 0.85 -2.23", "Cu 1.90 0.83 -2.13", "Cu 1.98 -0.64 -4.15", "Cu -0.58 -3.51 -2.14", "Cu -3.11 -0.67 -4.15", "Cu -0.57 -0.64 -4.21", "Cu -1.83 -2.82 -4.18", "Cu -6.88 3.03 -2.15", "Cu -3.08 -3.53 -2.16", "Cu 0.68 -2.81 -4.19", "Cu 5.71 -5.73 -2.14", "Cu -5.57 3.72 -4.13", "Cu -3.09 3.72 -4.13", "Cu -4.35 1.56 -4.17", "Cu 3.21 -2.80 -4.17", "Cu 0.69 1.54 -4.21", "Cu 5.72 -2.80 -4.16"]}, "run_times": ["the ground state of a slab in VASP, in PBEsol and then RPBE and then r²SCAN (101 atoms): 2,934 s on 16 vCPUs (AMD EPYC).", "a core hole of a slab in VASP, in PBEsol and then RPBE and then r²SCAN, 9 runs (101 atoms): 2,174 to 4,432 s each on 16 vCPUs (AMD EPYC, Intel Xeon)."]}